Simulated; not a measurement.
{"formula": "NpSe2Br2", "space_group": "C2/m", "property": "relaxed structure and formation energy", "method": {"name": "r²SCAN+rVV10", "program": "dft", "known_error": "On compounds of Pa to Cm in our tests, with or without rVV10, it missed over 50 measured formation enthalpies by 0.07 to 0.08 eV per atom and 147 volumes by 2.2% on average."}, "notes": ["A learned potential took the relaxation's first steps, and DFT finished it. No distortion of lower symmetry was looked for, except any that an order of spins or orbitals brings, so the crystal may be unstable against one.", "The values with spin–orbit coupling rest on a further run, with no atom moved and the spins started along c. All the others leave it out. With Pa to Cm we haven't tested the coupling's effect on the formation energy against measurement, and it can differ much between functionals and between programs.", "The hull is built from a list of measured and predicted phases of these elements, in the same method. Most of those were relaxed by a learned potential and then loosely by DFT, which in a few left the potential's cell as it was.", "In our tests the cohesive energies of Th to Cm missed by up to 1 eV per atom.", "A label such as Se1 counts that element's sites, in the structure's order.", "The formation energy is relative to α-Np, trigonal Se and solid Br₂.", "A partly filled 5f shell has several states in r²SCAN, and a calculation can end in one that is up to 0.1 eV per atom above the lowest, with another gap and another ranking of the magnetic orders.", "The moments on neptunium are the spins alone, without the orbital moment, which opposes the spin and is usually as large or larger. The real moments on neptunium, and their order, may be quite different, or they may vanish.", "Neptunium has no stable isotope, so this crystal is radioactive.", "Its gap is called direct or indirect in the zone of the magnetic cell, which is twice as large as the crystal's primitive cell and folds its bands. r²SCAN puts the filled 5f levels of neptunium too high and the empty ones too low, so the real gap may be much wider than r²SCAN's, as it was by 1.5 to 2 eV in our tests of three dioxides.", "r²SCAN+rVV10 can choose the wrong magnetic order, or give one to a crystal that really has none."], "caution": "Some of these results are doubtful; see the notes after them.", "values": {"formation_energy_eV_per_atom": -1.326, "energy_above_hull_meV_per_atom": 49, "cohesive_energy_eV_per_atom": 3.98, "band_gap_eV": 0.78, "gap_is_direct": false, "least_direct_gap_eV": 0.82, "density_g_per_cm3": 6.0, "volume_Å3_per_atom": 30.73, "magnetic_order": "antiferromagnetic", "kind_of_order_is_decided_in_this_method": true, "net_moment_μB_per_formula_unit": 0.0, "formation_energy_with_spin_orbit_eV_per_atom": -1.31, "band_gap_with_spin_orbit_eV": 0.8, "dimensions_of_bonding": 2, "is_polar": false, "nearest_neighbours_Å": {"Se–Se": 2.32, "Np–Br": 2.87}, "neighbours": {"Np": "4 Br (2 at 2.87 and 2 at 2.92 Å) and 4 Se (2 at 2.92 and 2 at 2.93 Å)", "Se1": "1 Se at 2.32 Å and 2 Np at 2.92 Å", "Se2": "1 Se at 2.32 Å and 2 Np at 2.93 Å", "Br": "2 Np at 2.87 and 2.92 Å (101° apart)"}, "shortest_distances_of_other_pairs_Å": {"Np–Np": 3.94}, "lowest_mixture_of_other_formulas": [{"formula": "NpBr3", "space_group": "P6_3/m", "share_of_atoms": 0.533, "formation_energy_eV_per_atom": -1.952, "structure_is_from": "the Materials Project"}, {"formula": "Np2Se5", "space_group": "P4_2/nmc", "share_of_atoms": 0.233, "formation_energy_eV_per_atom": -1.431, "structure_is_from": "the Materials Project"}, {"formula": "Se", "share_of_atoms": 0.233}], "energy_above_that_mixture_meV_per_atom": 49}, "structure": {"cell": {"a": 7.013, "b": 13.457, "c": 7.066, "beta": 112.85}, "sites": [["Np", "4g", 0, 0.1462, 0], ["Se", "4i", 0.1321, 0, 0.332], ["Se", "4i", 0.3347, 0, 0.1395], ["Br", "8j", 0.2676, 0.2977, 0.2492]], "relaxed_in": "r²SCAN+rVV10", "before_relaxation": {"source": "a calculated one from the Alexandria database", "space_group": "C2/m", "cell": {"a": 7.27, "b": 12.988, "c": 7.542, "beta": 101.57}, "sites": [["Np", "4g", 0, 0.1501, 0], ["Se", "4i", 0.0712, 0, 0.2967], ["Se", "4i", 0.2969, 0, 0.1147], ["Br", "8j", 0.2362, 0.2951, 0.2294]]}}, "notes_on_the_results": {"notes": ["The crystal's relaxation moved far from the starting structure.", "Through its 4 Se and 4 Br, Np shares a face with 1 Np, and edges with 2 Np.", "The strongest bonds, judged by their lengths, form layers, and the shortest contact between those is Se–Se at 3.53 Å.", "Another structure of this formula, one from OQMD in space group P-1, lies 1 meV per atom above the crystal, which counts as a tie, and has nearly the same volume.", "In its magnetic order, a distortion shifts atoms by up to 0.04 Å, which is averaged out in the structure that is given."]}, "run_times": {"relaxation_and_ground_state": ["The learned potential PET-OMat, first guess at the structure, which DFT may not use (10 atoms): 9 s on 4 vCPUs (AMD EPYC).", "r²SCAN+rVV10 single point (10 atoms, 30 k-points, spin-polarised): 1.9 min on 4 vCPUs (Intel Xeon).", "r²SCAN+rVV10 single point, 23 runs (spin-polarised): from 18 s to 7.2 min (both of those: 20 atoms, 32 k-points, light settings) on 16 vCPUs, summing to 28 min.", "r²SCAN+rVV10 relaxation, 8 runs (spin-polarised): from 49 s (10 atoms, 135 k-points, 2 steps) to 25 min (20 atoms, 84 k-points, 4 steps) on 16 vCPUs, summing to 79 min.", "r²SCAN+rVV10 single point with band energies, 3 runs (20 atoms, spin-polarised): from 3.1 min (24 k-points, bands at 14 k-points) to 9.5 min (84 k-points, bands at 143 k-points) on 16 vCPUs (Intel Xeon), summing to 21 min.", "r²SCAN+rVV10+SOC single point with band energies (20 atoms, 24 k-points, bands at 14 k-points): 14 min on 16 vCPUs (AMD EPYC).", "Together these used 38 vCPU-hours."]}}